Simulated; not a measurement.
{"material": "amorphous InGaZnO₄", "defect": "Na in place of Zn", "method": "These results are calculated by density functional theory, in the hybrid HSE06 unless a key names another functional. The film is modelled by 6 periodic cells, with no surface, which were chosen from 8 for a low energy and a wide gap. First the learned potential PET-MAD-S 1.6 quenched them from the melt at about 60 K/ps, with springs to keep hot anions from pairing. r²SCAN then aged each by keeping whichever of over 100 local disturbances lowered it, and r²SCAN+rVV10 relaxed it to zero stress. Plain r²SCAN then relaxed its atoms once more. Each site is a random Zn atom of a cell. The film only relaxes about the defect, and isn't melted or annealed with it, so an impurity that was there during growth may be bonded otherwise. Our plane-wave PAW DFT code relaxed each charge at fixed volume and spin, first in r²SCAN (500 eV) from distorted starts and from the neighbouring charges' structures, and then in HSE06 (450 eV) from the best of those, at the k-point (¼, ¼, ¼), with Γ too for the band edges. Spin–orbit coupling and zero-point motion are left out. Charged cells have Kumagai and Oba's correction, and vertical levels that of Gake et al., both in our own code, with the film's dielectric constants from perturbation theory in r²SCAN, at Γ in one to three of its cells.", "known_error": "In our tests, mostly on vacancies, H and main-group guests in oxides and nitrides, a site's thermodynamic level in HSE06 moved by 0.05 eV in VASP at the same structures (root mean square), by 0.2 in a cell four times as large, and by 0.2 with 60% more starts, which moved a mean of six sites by 0.1. Most hardly moved, and a few by 1 eV or more. Those starts moved HSE06's vertical levels by 0.4 eV, and formation energies in both HSE06 and r²SCAN by 0.2, apart from two sites in Si₃N₄. Where we compared them, HSE06's gaps of such cells lay from about 1.5 eV under measured ones (SiO₂ and AlN) to about 1 over (Nb₂O₅), so whether a level near an edge is in a real film's gap isn't settled.", "check_against_measurements": "In HSE06, eleven vertical levels in amorphous oxides were 0.9 eV from measured absorption, photoemission and detrapping energies (root mean square), which misses our bar of 0.6, though an absorption also has the attraction that these leave out. The error in a change was 1.2 eV, against 2.1 for predicting none. HSE06's thermodynamic levels in two silicate glasses failed against redox potentials in melts: under 80% of pairs were in order, and changes were worse than predicting none. A melt compensates each charge and these cells don't, and the errors follow the defect's charge, by about 1 eV for each unit.", "definitions": "A level is the Fermi level at which two relaxed charges are equal in energy, whatever barrier lies between them. A vertical level keeps the atoms of its first charge, and has no attraction between electron and hole. Each method's edges are its own highest filled and lowest empty levels of the same cell with nothing added. They can be tail states, and they and the film's own traps can lie on the miscoordinated atoms that a fast quench leaves. U is the level at which a charge gains an electron less that at which it loses one. It is given only at sites where every carrier is on or beside the defect, and the spin on the Na changes in both steps with no bond between anions made or broken, so its mean needn't be the difference of the mean levels. A carrier counts as spread if under about half of it lies in a sphere of 15 atoms' volume. So small a cell can't hold a shallow, hydrogen-like state. A state with no unpaired electron is spin-restricted. Each method has its own state of each charge, which is the lowest that it found, except that one with a spread carrier has to be 0.7 eV lower to count, and one with a carrier trapped elsewhere 0.5 eV. Charges that weren't tried can be lower, as the film itself can trap further carriers. A bond is any contact within 0.45 Å of the covalent radii's sum that no third atom bridges at over 80°. Formation energies have the Fermi level at the method's own valence edge, and exchange atoms with bcc Na and hcp Zn. They leave out what the glass itself gained, where undoing the defect shows a gain. If the Na held all the change, its formal valence would be the charge plus 2. An atom's spin or share is that in its Voronoi cell.", "charges_tried": ["0", "−1"], "site": "1 of 6", "place_angstrom": [6.65, 0.99, 10.67], "bonds_of_the_Zn_that_was_there_in_r2scan": "O at 1.91, O at 1.96, O at 1.97, O at 1.99 Å", "the_host_cells_atoms_by_number_of_bonds_in_r2scan": {"Ga": {"4": 6, "5": 8, "6": 1}, "In": {"5": 6, "6": 9}, "O": {"2": 1, "3": 20, "4": 38, "5": 1}, "Zn": {"4": 11, "5": 3, "6": 1}}, "structure_before_relaxing_made_from_the_r2scan_host": {"lattice_angstrom": [[10.942, -0.154, -0.306], [-0.154, 10.827, 0.158], [-0.302, 0.157, 10.75]], "positions_angstrom": {"Ga1": [3.92, 10.62, 8.98], "Ga2": [4.67, 2.75, 1.48], "Ga3": [8.18, 0.43, 5.32], "Ga4": [5.01, 9.77, 6.33], "Ga5": [0.41, 10.18, 9.8], "Ga6": [4.98, 7.7, 8.51], "Ga7": [7.88, 6.59, 10.1], "Ga8": [2.89, 10.76, 1.01], "Ga9": [5.82, 5.01, 3.67], "Ga10": [0.45, 5.38, 10.34], "Ga11": [8.26, 3.6, 6.56], "Ga12": [8.92, 6.56, 2.73], "Ga13": [6.26, 7.88, 3.9], "Ga14": [7.44, 6.81, 6.64], "Ga15": [8.37, 9.06, 1.46], "In16": [-0.2, 1.94, 5.29], "In17": [5.55, 2.37, 5.08], "In18": [5.66, 10.84, 2.97], "In19": [5.35, 5.43, 0.11], "In20": [1.69, 7.91, 7.05], "In21": [1.86, 0.28, 6.72], "In22": [2.35, 1.67, 3.27], "In23": [3.07, 6.03, 2.58], "In24": [0.12, 4.09, 2.6], "In25": [2.75, 7.51, -0.29], "In26": [2.45, 4.02, 5.53], "In27": [0.57, 8.9, 2.4], "In28": [7.82, 9.44, 8.82], "In29": [8.68, 3.73, 10.2], "In30": [10.15, 1.23, 0.97], "O31": [9.84, 9.07, 9.24], "O32": [10.08, 5.34, 3.38], "O33": [4.79, 6.64, 4.02], "O34": [7.09, 9.92, 10.76], "O35": [3.82, 6.34, 9.24], "O36": [3.52, 3.52, 7.54], "O37": [9.29, 3.31, 8.1], "O38": [1.39, 9.42, 11.23], "O39": [9.79, 8.13, 3.26], "O40": [4.58, 4.26, 5.17], "O41": [9.6, 5.67, 9.81], "O42": [1.33, 4.12, 9.21], "O43": [6.87, 3.57, 4.03], "O44": [8.33, 0.29, 7.45], "O45": [0.33, 1.56, 7.42], "O46": [2.93, 1.9, 1.26], "O47": [1.66, 6.07, 0.93], "O48": [4.3, 7.04, 1.15], "O49": [4.81, 9.42, 4.46], "O50": [6.53, 3.07, 7.01], "O51": [3.78, 11.0, 7.17], "O52": [2.11, 4.25, 3.4], "O53": [8.77, 2.26, 5.42], "O54": [2.21, -0.34, 2.62], "O55": [9.93, 10.03, 1.48], "O56": [2.04, 1.89, 5.3], "O57": [8.43, 5.36, 6.09], "O58": [6.29, 0.52, 5.81], "O59": [7.02, 4.96, 10.36], "O60": [2.82, 0.84, 9.75], "O61": [5.72, 6.28, 7.21], "O62": [6.14, 7.41, 10.08], "O63": [4.22, 3.69, 10.53], "O64": [6.76, 8.94, 2.45], "O65": [2.45, 5.96, 6.43], "O66": [1.06, 6.87, 9.0], "O67": [7.18, 8.17, 5.47], "O68": [4.83, 4.52, 2.15], "O69": [5.95, 9.24, 7.88], "O70": [6.26, 1.79, 1.43], "O71": [7.18, 6.3, 3.23], "O72": [4.48, 1.68, 3.42], "O73": [1.47, 9.47, 5.53], "O74": [0.13, 1.08, 10.25], "O75": [8.47, 7.42, 11.72], "O76": [7.66, 0.65, 3.5], "O77": [-0.36, 7.47, 6.56], "O78": [9.75, 10.63, 5.23], "O79": [3.97, 8.96, 9.68], "O80": [1.44, 9.65, 8.36], "O81": [11.18, 1.84, 2.84], "O82": [5.44, 1.08, 9.13], "O83": [4.58, 10.18, 1.33], "O84": [0.31, 4.06, 5.92], "O85": [2.0, 7.68, 3.3], "O86": [8.15, 7.33, 8.29], "O87": [9.11, 3.06, 1.6], "O88": [3.84, 8.24, 6.88], "O89": [8.72, 1.49, -0.64], "O90": [0.32, 3.55, 0.58], "Zn91": [0.23, 3.51, 7.78], "Zn92": [1.79, 2.4, -0.31], "Zn93": [9.68, 1.3, 8.42], "Zn94": [5.19, 4.44, 7.19], "Zn95": [7.72, 2.47, 2.73], "Zn96": [2.66, 5.19, 8.29], "Zn97": [6.65, 1.21, 7.69], "Zn98": [10.31, 8.85, 5.02], "Zn99": [5.57, 8.6, 0.63], "Zn100": [10.29, 5.62, 5.32], "Zn101": [4.0, 2.49, 9.1], "Zn102": [2.89, 9.17, 4.14], "Zn103": [4.2, 6.64, 5.83], "Zn104": [10.15, 7.34, 8.29], "Na105": [6.65, 0.99, 10.67]}}, "gap_in_hse06_ev": 2.77, "gap_in_r2scan_ev": 1.57, "levels": [{"charges": "0/−1", "above_valence_edge_in_hse06_ev": 0.79, "below_conduction_edge_in_hse06_ev": 1.98, "above_valence_edge_in_r2scan_ev": 0.18, "notes_on_hse06": ["Here the spin changes on the atoms beside the Na, and hardly on the Na itself."]}], "vertical_levels": [{"from_charge": "0", "to_charge": "−1", "above_valence_edge_in_hse06_ev": 2.44, "below_conduction_edge_in_hse06_ev": 0.33}], "states_in_hse06": [{"charge": "0", "unpaired_electrons": 1, "carriers": "on or beside the defect", "lowest_of_the_charges_tried_at_fermi_levels": "below 0.79 eV", "formation_energy_in_r2scan_ev": 1.89, "bonds_of_the_added_Na": "O at 2.12, O at 2.12, O at 2.17, O at 2.20, O at 2.68 Å", "atoms_with_most_spin": [{"atom": "O89", "spin": 0.57, "from_the_added_atom_angstrom": 2.2, "bonds": "In at 2.08, In at 2.13, Na at 2.20 Å"}, {"atom": "O87", "spin": 0.39, "from_the_added_atom_angstrom": 3.5, "bonds": "Zn at 1.90, In at 2.17, In at 2.22 Å"}], "other_minima": [{"uncorrected_energy_over_this_in_hse06_ev": 0.37, "unpaired_electrons": 1}], "unpaired_electrons_tried_in_either_method": [1], "starts": {"HSE06": 3, "r²SCAN": 9}, "largest_force_ev_per_angstrom": 0.044, "relaxed_positions_of_atoms_that_moved_over_0.15_angstrom": {"Ga1": [3.77, 10.64, 8.95], "Ga2": [4.58, 2.88, 1.36], "O32": [9.99, 5.18, 3.35], "O34": [7.14, 9.77, 10.71], "O39": [9.9, 7.98, 3.29], "O44": [8.32, 0.35, 7.63], "O67": [7.35, 8.1, 5.39], "O70": [6.01, 1.88, 1.71], "O72": [4.34, 1.29, 3.86], "O82": [5.27, 1.09, 9.03], "O87": [9.02, 2.88, 1.53], "O89": [8.73, 1.57, -0.4], "Na105": [6.43, 0.91, 10.81]}}, {"charge": "−1", "unpaired_electrons": 0, "lowest_of_the_charges_tried_at_fermi_levels": "above 0.79 eV", "formation_energy_in_r2scan_ev": 2.06, "correction_included_in_hse06_ev": 0.19, "bonds_of_the_added_Na": "O at 2.13, O at 2.13, O at 2.18, O at 2.19 Å", "unpaired_electrons_tried_in_either_method": [0], "starts": {"HSE06": 2, "r²SCAN": 6}, "largest_force_ev_per_angstrom": 0.009, "relaxed_positions_of_atoms_that_moved_over_0.15_angstrom": {"O34": [7.13, 9.75, 10.7], "O70": [6.11, 1.89, 1.68], "O72": [4.36, 1.38, 3.77]}}]}